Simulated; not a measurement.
{"formula": "Ca2SiO4", "space_group": "P2_1/c", "property": "dielectric response", "method": {"name": "r²SCAN perturbation theory, at 0 K", "program": "dft", "known_error": "In our tests against measurements, in r²SCAN, electronic permittivities of main-group and closed-shell compounds were typically 4% too high (65 crystals), and static ones under 20 were 4% off (85, mostly measured at room temperature)."}, "notes": ["The indices and the reflectance, at normal incidence, hold well below the gap and above the vibrations, and the polarisability is by Clausius and Mossotti's relation. A single permittivity is a mean over directions, and the single index and the reflectance follow from the mean electronic permittivity. The principal indices are listed lowest first, and the birefringence is their spread.", "Tensors have x along a and y in the plane of a and b, and a Born tensor is that of the atom at its site's listed position, with a row for each direction of the field. An element's sites are numbered in the structure's order.", "The listed frequencies are harmonic, at Γ and transverse, with each degenerate set given once. Stability away from Γ wasn't calculated.", "The remaining notes are on the crystal's structure and ground state.", "A real form can lie above another if it is made at high pressure or temperature. DFT can also misrank two forms, as r²SCAN puts rutile above anatase, and hcp Co above bcc.", "The gap in r²SCAN is typically 20 to 30% too narrow, by our tests."], "structure": {"cell": {"a": 5.505, "b": 6.738, "c": 10.385, "beta": 117.02}, "sites": [["Ca", "4e", 0.0171, 0.0024, 0.2986], ["Ca", "4e", 0.2951, 0.6562, 0.5687], ["Si", "4e", 0.3495, 0.2184, 0.5818], ["O", "4e", 0.1499, 0.1679, 0.1375], ["O", "4e", 0.2752, 0.1705, 0.9271], ["O", "4e", 0.2755, 0.5138, 0.0584], ["O", "4e", 0.3286, 0.7501, 0.3066]], "relaxed_in": "r²SCAN", "starting_structure": "a measured one from the Crystallography Open Database"}, "values": {"static_permittivity": 12.0, "electronic_permittivity": 3.1, "ionic_permittivity": 8.93, "refractive_index": 1.76, "principal_refractive_indices": [1.747, 1.758, 1.774], "birefringence": 0.027, "reflectance_below_the_gap": 0.076, "electronic_polarisability_Å3_per_formula_unit": 8.43, "static_permittivity_tensor": [[12.2, 0, -1.3], [0, 11.5, 0], [-1.3, 0, 12.4]], "electronic_permittivity_tensor": [[3.09, 0, 0], [0, 3.15, 0], [0, 0, 3.05]], "born_charges_e": [{"site": "Ca1", "mean": 2.45, "tensor": [[2.4, -0.03, -0.06], [0.03, 2.36, -0.04], [0, -0.09, 2.59]]}, {"site": "Ca2", "mean": 2.44, "tensor": [[2.39, 0.05, 0.02], [0.03, 2.69, 0.02], [-0.01, 0.05, 2.25]]}, {"site": "Si", "mean": 2.92, "tensor": [[3.03, -0.05, 0.07], [-0.04, 2.99, -0.01], [0.12, 0.02, 2.73]]}, {"site": "O1", "mean": -1.95, "tensor": [[-2.26, -0.28, 0.21], [-0.27, -1.91, 0.11], [0.26, 0.13, -1.69]]}, {"site": "O2", "mean": -1.96, "tensor": [[-1.81, 0.09, 0.12], [0.08, -1.85, -0.3], [0.05, -0.29, -2.21]]}, {"site": "O3", "mean": -1.94, "tensor": [[-1.56, 0.14, 0.03], [0.13, -2.62, 0.12], [0.03, 0.12, -1.63]]}, {"site": "O4", "mean": -1.96, "tensor": [[-2.18, -0.09, -0.39], [-0.05, -1.65, -0.09], [-0.45, -0.04, -2.04]]}], "infrared_active_frequencies_cm-1": [103, 113, 124, 147, 157, 171, 185, 187, 195, 210, 219, 227, 228, 249, 260, 262, 267, 271, 280, 293, 317, 373, 379, 392, 435, 491, 494, 510, 514, 533, 538, 842, 844, 862, 880, 900, 951, 975, 992], "permittivity_that_each_adds": [0.03, 0.08, 0.08, 0.51, 0.43, 2.04, 0.0, 0.11, 0.54, 0.08, 0.34, 0.74, 0.01, 0.65, 0.18, 0.42, 1.01, 0.21, 0.51, 0.0, 0.07, 0.02, 0.05, 0.01, 0.0, 0.1, 0.0, 0.1, 0.05, 0.01, 0.01, 0.01, 0.02, 0.17, 0.0, 0.17, 0.02, 0.14, 0.01], "other_optical_frequencies_cm-1": [101, 114, 141, 149, 156, 163, 167, 172, 172, 195, 201, 203, 220, 234, 243, 247, 259, 262, 275, 283, 286, 296, 304, 312, 365, 410, 422, 422, 509, 518, 532, 532, 549, 559, 845, 854, 855, 872, 899, 916, 975, 992], "highest_polar_longitudinal_frequency_cm-1": 1059}, "measured": ["The measured refractive index is 1.73, for visible light polarised along b (assessed by Fleischer et al., U.S. Geological Survey Bulletin 1627, 1984). In this crystal's measurements the axes have been renamed where needed, so that a, b and c should be those of about 5.50, 6.75 and 10.44 Å. The papers and the calculated cell may name them otherwise.", "An index that is measured with visible or near-infrared light lies above its long-wavelength limit, and the more so the nearer the light is to the gap.", "Measured: refractive index 1.715 (β (larnite), at 589 nm).", "Measured: size of the birefringence 0.023 (larnite, at 589 nm).", "Measured: size of the birefringence 0.016 (β)."], "ground_state": {"method": "r²SCAN", "program": "dft", "energy_above_hull_meV_per_atom": 14, "magnetic_order": "none"}, "notes_on_the_results": {"notes": ["Of the 8.93 that the ions add to the mean permittivity, 2.04 comes from the vibration at 171 cm⁻¹ (kinetic energy 57% O and 37% Ca), 1.01 from that at 267 cm⁻¹ (49% Ca and 45% O) and 0.74 from that at 227 cm⁻¹ (61% Ca and 36% O). The lowest vibration that adds 0.1 or more is at 147 cm⁻¹ (75% Ca and 21% O), and adds 0.51. The polar vibrations' mean frequency, weighted by what each adds and taken over inverse squares, is 207 cm⁻¹.", "The lowest optical vibration's kinetic energy is 59% Ca and 34% O, and the highest one's 61% O and 39% Si.", "The structure's symmetry forbids piezoelectricity.", "The remaining notes are on the crystal's structure and ground state.", "The crystal lies 14 meV per atom above another structure of this formula, a measured one (COD 9014595) in space group Pnma."]}, "run_times": {"this_property": ["r²SCAN DFPT Γ-point phonons, permittivity and Born charges with their ground state (28 atoms, 30 k-points): 6.4 min on 16 vCPUs (AMD EPYC)."]}}